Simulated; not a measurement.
{"formula": "K3BaAc2O6", "space_group": "C2/m", "property": "Bader charges", "method": {"name": "r²SCAN, with Bader's analysis of the density", "program": "our DFT code", "known_error": "In our tests on over 100 crystals, our DFT code's and VASP's mean charges of an element differed by 0.01 e in the median, and by about 0.3 e at most, in perchlorates, where our DFT code's match a calculation with all the electrons."}, "notes": ["Sites are numbered by element in the order of the structure's list, and are given only where an element's atoms differ by 0.05 e or more.", "A Bader charge is not an oxidation state: in a salt it's usually smaller, and in an alloy it also counts how the atoms share the space.", "Our own script averages the atoms' charges, and gives any maximum of the density on a bond between two like atoms of a non-metal or metalloid to those atoms.", "Electrons between the atoms, as in an electride, count as an atom's unless the density has a maximum there.", "The values leave out spin–orbit coupling.", "The remaining notes are on the crystal's structure and ground state.", "r²SCAN can give a metal moments that are too large, or that the real one lacks, and can choose the wrong order."], "caution": "The crystal's structure or ground state is in some doubt; see the notes after the results.", "values": {"mean_charges_e": {"K": 0.82, "Ba": 1.5, "Ac": 2.18, "O": -1.38}, "charges_of_unlike_sites_e": {"O1": -1.43, "O2": -1.36}, "mean_basin_volumes_Å3": {"K": 20.7, "Ba": 25.0, "Ac": 22.6, "O": 18.6}}, "structure": {"cell": {"a": 6.64, "b": 11.705, "c": 6.623, "beta": 108.57}, "sites": [["K", "2a", 0, 0, 0], ["K", "4g", 0, 0.3358, 0], ["Ba", "2d", 0, 0.5, 0.5], ["Ac", "4h", 0, 0.1646, 0.5], ["O", "4i", 0.2146, 0, 0.7049], ["O", "8j", 0.2515, 0.3235, 0.7055]], "relaxed_in": "r²SCAN", "starting_structure": "a calculated one from the Alexandria database"}, "ground_state": {"method": "r²SCAN", "program": "our DFT code", "energy_above_hull_meV_per_atom": 49, "magnetic_order": "ferromagnetic", "kind_of_order_is_decided_in_this_method": false}, "notes_on_the_results": {"notes": ["The remaining notes are on the crystal's structure and ground state.", "The magnetic order is undecided, since the lowest states are too close to rank with confidence.", "The ground state's Fermi level lies about 0.3 eV below a gap of about 3.7 eV, with 1 hole between them for every 12 atoms. The crystal's carriers and moments are those of holes in its anions' p bands. A functional without exact exchange spreads such holes too far, and so can a hybrid on the same symmetric structure. A real crystal would probably trap them, on single anions or in bonds between two, and not be a magnetic metal."]}, "run_times": {"this_property": ["Our DFT code, r²SCAN single point with Bader charges (12 atoms, 480 k-points, spin-polarised): 76 s on 16 vCPUs (Intel Xeon)."]}}